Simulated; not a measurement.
{"material": "Pbam PbZrO₃(001), distorted by relaxation, on Fm-3m Al(100)", "what": "A dielectric film's permittivity, and the inverse capacitance of its ideal interface, calculated in r²SCAN+rVV10", "check_against_measurements": "The interface capacitance from this method failed its check against measurements, so it is only an ideal, abrupt interface's and shouldn't be taken for a real device's. On six measured capacitors it did worse than guessing, being about 60 m²/F too low for two of amorphous Al₂O₃, for which sapphire stood in, and from 7 too low to 9 too high for the others. The permittivities were far better than guessing, but also missed the bars that were set beforehand: the static one through a few crystals with soft modes, and the electronic one narrowly.", "cell": {"method": "Both lattices are from r²SCAN+rVV10 in VASP, and the electrode is strained to fit the film. This is the pair's smallest fit, whose faces needn't be those that would grow. The learned potential PET-MAD, with D3's dispersion, relaxed 30 placings and chose the endings and how the two lie. r²SCAN+rVV10 in our DFT code then relaxed the stack to 0.01 eV/Å, within any symmetry that it nearly had, and with the electrode's last 3 Å held where that potential left it. The DFT runs have no spin. It wasn't searched for unstable modes, and nothing tests whether the two would react.", "film": {"bulk_lattice_lengths_A": [5.88, 11.804, 8.193], "atoms": 120, "thickness_between_outer_atoms_A": 23.2, "plane_at_the_interface_before_relaxing": "4 Zr and 4 O"}, "electrode": {"bulk_lattice_lengths_A": [3.978, 3.978, 3.978], "atoms": 40, "thickness_between_outer_atoms_A": 7.7, "plane_at_the_interface_before_relaxing": "8 Al", "strain_in_the_plane": "+4.9% and +4.5%"}, "shortest_distance_across": "1.84 Å, from the electrode's Al to the film's O"}, "warnings": ["Some of these results are doubtful; see the notes after them."], "definitions": "The permittivity is along the film's normal. For a film of thickness t, 1/C per area is t/(ε ε₀) plus this one interface's inverse capacitance, and a capacitor's other interface adds its own. t counts from where the film would begin if all its atoms had the density of its middle, and each Å by which that plane is moved into the film adds 11.29/ε m²/F. A negative value only means that the film acts thinner than t. The added oxide thickness is the same quantity in Å of SiO₂. The electrode's imperfect screening is included. A small part of that, the Fermi level's rise within its bands, was worked out from its levels outside the program. Here t counts from 0.95 Å above the electrode's highest atom. Our DFT code's own output counts t from the input's dielectric_boundary, midway between the two sides, and lacks that small part, so it prints another value.", "with_relaxed_ions": {"method": "r²SCAN+rVV10, on 5×2 k-points with 0.15 eV of Gaussian smearing. A charged sheet over the film draws in 3×10¹² holes per cm², and the values come from a straight line through the potential's change in the film. The ions relax in its field, at 0 K, with the film free along its normal and in shear but clamped in its plane. Constant forces cancel those that the first relaxation left. Electrons were tried first, with frozen ions, and gave no value.", "program": "Our DFT code (PAW, 500 eV)", "known_error": "The permittivity was a median of 4% from measurements at room temperature, on 39 crystals, but four of the five measured above 30 came out 18 to 110% too high. The inverse capacitance failed its check, and in trials on about 40 stacks a thicker film, a tighter relaxation or an electrode's finer k-mesh moved it by up to 0.8 m²/F, but for one that then fell into another structure.", "warnings": ["Some of these results are doubtful; see the notes after them."], "why_null": "The film is too thin or uneven for one permittivity, which varies by 32% in its middle.", "errors_from_the_lines_bend_and_any_leak_alone": {"permittivity": 30.0, "inverse_capacitance_m2_per_F": 0.5}, "static_permittivity": null, "inverse_interface_capacitance_m2_per_F": 0.1, "added_oxide_thickness_A": 0.0, "notes_on_the_results": {"warnings": ["The gate stack's results may be far off because 0.2% of the carriers leaked into the film. Try fewer carriers or a smaller smearing width. If the film atoms closest to the channel are conducting, move dielectric_boundary past them.", "The gate stack's results may be inaccurate because the permittivity varies by 32.4% near the middle of the film. Use a thicker film of one material.", "So high a permittivity rests on a soft mode, and is very sensitive to the lattice and the temperature."]}}, "with_frozen_ions": {"method": "r²SCAN+rVV10, on 5×2 k-points with 0.15 eV of Gaussian smearing. A charged sheet over the film draws in 3×10¹² holes per cm², and the values come from a straight line through the potential's change in the film. The ions are frozen. Electrons were tried first, with frozen ions, and gave no value.", "program": "Our DFT code (PAW, 500 eV)", "known_error": "The permittivity was 5% too high on average, against 36 measured crystals. This inverse capacitance wasn't compared with measurements. A k-mesh twice as fine moved it by up to 0.3 m²/F on ten electrodes. VASP repeated it within 0.5 on five of the six stacks that had a value in both codes.", "warnings": ["Some of these results are doubtful; see the notes after them."], "errors_from_the_lines_bend_and_any_leak_alone": {"permittivity": 0.07, "inverse_capacitance_m2_per_F": 0.3}, "electronic_permittivity": 5.77, "inverse_interface_capacitance_m2_per_F": -2.1, "added_oxide_thickness_A": -0.7, "notes_on_the_results": {"warnings": ["The gate stack's results may be far off because 0.1% of the carriers leaked into the film. Try fewer carriers or a smaller smearing width. If the film atoms closest to the channel are conducting, move dielectric_boundary past them.", "The gate stack's results may be inaccurate because the permittivity varies by 1.2% near the middle of the film. Use a thicker film of one material."]}}, "bulk_crystal": {"method": "The dielectric response of the film's bulk crystal in r²SCAN+rVV10, along the film's normal, at 0 K and in a fixed cell", "program": "our DFT code", "known_error": "Against measurements, the electronic value was 5% too high on average (41 crystals). The static one was a median of 5% off (43), but up to 60% too high where a mode is soft, and over three times too high in rutile.", "warnings": ["Some of these results are doubtful; see the notes after them."], "pressure_at_this_lattice_GPa": -0.1, "static_permittivity": 89.1, "electronic_permittivity": 5.72, "notes_on_the_results": {"warnings": ["The static dielectric tensor may be off by 0.3% because a polar mode is soft. Rerun with .accuracy('high') and without any SCF tolerance, then compare the two tensors."]}}, "structure": {"about": "As relaxed above. The first 120 atoms are the film's.", "cell_in_the_plane_A": [[5.88, 0.0], [0.0, 11.804]], "symbols": "Pb Pb Pb Pb O O O O O O O O Zr Zr Zr Zr O O O O Pb Pb Pb Pb O O O O O O O O Zr Zr Zr Zr O O O O Pb Pb Pb Pb O O O O O O O O Zr Zr Zr Zr O O O O Pb Pb Pb Pb O O O O O O O O Zr Zr Zr Zr O O O O Pb Pb Pb Pb O O O O O O O O Zr Zr Zr Zr O O O O Pb Pb Pb Pb O O O O O O O O Zr Zr Zr Zr O O O O Al Al Al Al Al Al Al Al Al Al Al Al Al Al Al Al Al Al Al Al Al Al Al Al Al Al Al Al Al Al Al Al Al Al Al Al Al Al Al Al", "positions_A": "0.87 1.60 38.62; 4.83 10.06 38.30; 3.82 4.32 38.62; 1.89 7.67 38.29; 1.28 9.87 38.33; 4.66 2.27 38.16; 4.22 7.86 38.33; 1.72 3.65 38.16; 0.35 0.33 36.74; 3.29 5.59 36.74; 0.34 6.14 36.51; 3.28 11.60 36.51; 4.55 7.29 36.38; 1.49 4.43 36.23; 4.43 1.50 36.23; 1.61 10.44 36.38; 5.53 9.20 36.25; 0.09 3.03 35.73; 3.03 2.90 35.73; 2.59 8.53 36.25; 1.31 1.59 34.22; 4.67 10.28 34.26; 4.25 4.34 34.22; 1.73 7.45 34.26; 1.22 10.51 34.32; 4.77 0.99 34.24; 4.16 7.22 34.31; 1.83 4.94 34.24; 0.16 2.92 32.55; 5.68 9.07 32.36; 2.74 8.67 32.36; 3.10 3.01 32.55; 1.48 4.47 32.20; 4.51 7.38 32.22; 1.57 10.35 32.23; 4.42 1.46 32.20; 0.11 5.99 32.04; 3.05 -0.06 32.04; 0.13 0.07 31.83; 3.07 5.86 31.83; 1.24 1.43 30.12; 4.76 10.30 30.20; 4.18 4.50 30.12; 1.82 7.43 30.20; 1.38 9.97 30.16; 4.62 1.86 30.17; 4.32 7.76 30.16; 1.68 4.07 30.17; 0.09 0.05 28.50; 3.03 5.88 28.50; 0.06 5.93 28.28; 3.00 0.00 28.28; 4.51 7.39 28.11; 1.47 4.46 28.13; 4.41 1.47 28.13; 1.57 10.34 28.12; 5.72 9.03 27.89; 0.23 2.85 27.86; 3.17 3.08 27.86; 2.78 8.70 27.88; 1.27 1.54 26.09; 4.71 10.31 26.05; 4.21 4.38 26.09; 1.77 7.43 26.05; 1.21 10.67 26.06; 4.76 1.12 26.08; 4.15 7.06 26.06; 1.82 4.82 26.08; 0.22 2.83 24.30; 5.71 9.02 24.22; 2.78 8.72 24.23; 3.17 3.09 24.32; 1.48 4.43 24.03; 4.52 7.36 24.01; 1.58 10.37 24.01; 4.41 1.49 24.03; 0.07 5.92 23.85; 3.00 0.01 23.88; 0.02 0.00 23.66; 2.97 5.93 23.63; 1.24 1.51 21.91; 4.76 10.34 22.06; 4.18 4.43 21.92; 1.81 7.36 22.05; 1.36 10.02 21.96; 4.56 1.85 21.97; 4.30 7.75 21.96; 1.68 4.03 21.99; -0.08 -0.06 20.26; 2.89 5.98 20.31; 5.82 5.78 20.16; 2.80 0.22 20.00; 4.50 7.34 19.91; 1.47 4.43 19.93; 4.42 1.49 19.92; 1.54 10.35 19.91; 5.85 8.89 19.62; 0.35 2.71 19.81; 3.29 3.24 19.73; 2.93 8.86 19.62; 1.36 1.36 17.91; 4.56 10.23 17.97; 4.31 4.39 17.87; 1.66 7.45 17.98; 1.32 10.81 17.87; 4.78 1.33 17.83; 4.23 6.87 17.89; 1.66 4.74 17.86; 0.07 2.93 15.44; 5.86 8.83 16.60; 2.94 8.85 16.56; 3.03 2.96 16.43; 1.57 4.39 15.85; 4.46 7.50 15.86; 1.46 10.15 15.83; 4.35 1.49 15.83; 0.05 5.91 15.50; 2.93 11.81 15.50; 5.88 11.76 15.46; 2.99 5.88 15.44; 2.97 5.88 6.00; 4.44 4.40 7.94; 2.97 5.86 9.85; 4.48 4.47 11.80; 3.01 5.95 13.60; 2.97 2.93 6.00; 4.44 1.45 7.94; 2.97 2.93 9.92; 4.45 1.38 11.81; 2.98 2.95 13.42; 2.97 11.78 6.00; 4.44 10.31 7.94; 2.97 0.00 9.85; 4.43 10.30 11.69; 2.92 11.69 13.63; 2.97 8.83 6.00; 4.44 7.35 7.94; 2.98 8.83 9.80; 4.45 7.37 11.67; 2.99 8.84 13.46; 0.03 5.88 6.00; 1.50 4.40 7.94; 0.04 5.88 9.83; 1.47 4.48 11.81; 0.05 6.03 13.65; 0.03 2.93 6.00; 1.50 1.45 7.94; 0.03 2.92 9.91; 1.48 1.39 11.80; 0.03 2.93 13.59; 0.03 11.78 6.00; 1.50 10.31 7.94; 0.02 11.79 9.84; 1.51 10.29 11.66; 5.89 11.64 13.63; 0.03 8.83 6.00; 1.50 7.35 7.94; 0.03 8.83 9.81; 1.52 7.36 11.69; 0.05 8.83 13.45"}, "notes_on_the_results": {"warnings": ["In the film's middle, bonds have changed by 0.04 Å rms and the spacing by −0.1%. So it is no longer quite the named crystal."]}, "run_times": ["structure search with the learned potential PET-MAD and D3 (160 atoms): 412 s on 16 vCPUs (Intel Xeon).", "r²SCAN+rVV10 relaxation of the stack in our DFT code (160 atoms): 453 s on 32 vCPUs (AMD EPYC).", "r²SCAN+rVV10 gating of the stack with frozen ions in our DFT code, 2 runs (160 atoms): 709 to 860 s each on 16 vCPUs (AMD EPYC).", "r²SCAN+rVV10 gating of the stack with relaxed ions in our DFT code (160 atoms): 2,190 s on 32 vCPUs (AMD EPYC).", "r²SCAN+rVV10 dielectric response of the bulk crystal in our DFT code (40 atoms): 310 s on 32 vCPUs (AMD EPYC)."]}